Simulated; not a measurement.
{"material": "amorphous Al₆₄Si₂₆Sr₁₀ oxide", "family": "amorphous high-κ oxides", "design": {"base": "Al", "second": "Si", "second_percent": 26, "third": "Sr", "third_percent": 10, "fourth": null, "fourth_percent": 0, "nitrogen": 0}, "nominal_atomic_percent": {"Al": 24.81, "O": 61.24, "Si": 10.08, "Sr": 3.88}, "method": "The learned potential PET-MAD-S 1.6 cooled 6 melts of about 99 atoms (starting temperature 3400 to 4300 K) at 76 to 94 K/ps, with its pressure corrected to DFT's, to 45% of their starting temperature, and then to 300 K in a few ps. r²SCAN+rVV10 then relaxed each glass's atoms and volume at 0 K. Springs kept the hot anions from pairing. So fast a quench leaves more disorder than a real glass has, and the composition may really crystallise or unmix. VASP then calculated the cells in r²SCAN+rVV10 at one k-point, without spin. A cell counts as relaxed if no force is over 0.15 eV/Å. A learned potential proposes how the ions follow a strain or a field, and directions in which it slides are pinned. That can leave one cell's modulus a fifth too high. The moduli are Voigt's averages, an upper bound. Neighbours are counted within 1.32 times the cation's usual distance to its three nearest anions, and their means are over the cations. The mean bond length averages each kind of bond's median. The formation energy is from the elements' crystals and molecules, whose runs had their own cutoff and k-meshes, with no correction. The electrons' responses are plain r²SCAN's. The spectrum is of independent electrons on a finer mesh, with the empty bands raised by HSE06's shift. Tauc's line is fitted where α is 30,000 to 200,000 per cm, and no gap is given where it ends well below the cells' lowest transitions. The index is at 633 nm, from ε∞ in a finite field, with that spectrum's dispersion.", "check_against_measurements": {"summary": "Against measurements on dense films and bulk glasses of oxides and oxynitrides, this method's mean error, and its root-mean-square error in a change, were: density 1% low and 5% (45 cases); Young's modulus 18% low and 21% (29 cases); index 1% high and 3% (34 cases); dielectric constant κ 3% low and 37% (76 cases); Tauc gap 13% low and 23% (31 cases, and 1 with no value). Over amorphous materials of all sorts, they were 1% high and 2% for 50 bond lengths, and 1% high and 13% for 53 coordination numbers. No formation energy or thermal conductivity was compared.", "properties": {"density": {"bar": "met", "least_change_taken_as_resolved": "12%"}, "Young's modulus": {"bar": "missed, with an error in a change of 21% (23% among films), against a bar of 11% and 64% for predicting no change", "least_change_taken_as_resolved": "26%"}, "refractive index": {"bar": "missed, with an error in a change of 4.1% among films, against a bar of 3.5% and 19% for predicting no change", "least_change_taken_as_resolved": "7%"}, "dielectric constant κ": {"bar": "missed, with an error in a change of 37% (45% among films), against a bar of 15% and 90% for predicting no change", "least_change_taken_as_resolved": "57%"}, "Tauc gap": {"bar": "missed, with an error in a change of 23%, against a bar of 9% and 39% for predicting no change", "least_change_taken_as_resolved": "26%"}, "mean bond length": {"bar": "missed, with an error in a change of 2.7% among films, against a bar of 2% and 22% for predicting no change", "least_change_taken_as_resolved": "4%"}, "mean coordination number": {"bar": "missed, with an error in a change of 13% (15% among films), against a bar of 10% and 69% for predicting no change", "least_change_taken_as_resolved": "17%"}}}, "density_g_per_cm3": {"mean": 3.005, "standard_error": 0.025, "cells": 6}, "youngs_modulus_gpa": {"mean": 105.141, "standard_error": 3.771, "cells": 6}, "refractive_index": {"mean": 1.608, "standard_error": 0.005, "cells": 4}, "static_dielectric_constant": {"mean": 7.166, "standard_error": 0.259, "cells": 4}, "tauc_gap_ev": {"mean": 5.914, "standard_error": 0.08, "cells": 4}, "mean_coordination": {"mean": 4.584, "standard_error": 0.03, "cells": 6}, "mean_bond_length_angstrom": {"mean": 1.886, "standard_error": 0.005, "cells": 6}, "formation_energy_ev_per_atom": {"mean": -3.17, "standard_error": 0.004, "cells": 6}, "reuss_lower_bound_on_youngs_modulus_gpa": 97.742, "neighbours": {"Al": {"O": {"number": 4.419, "median_distance_angstrom": 1.793}}, "O": {"Al": {"number": 1.792, "median_distance_angstrom": 1.793}, "Si": {"number": 0.658, "median_distance_angstrom": 1.626}, "Sr": {"number": 0.452, "median_distance_angstrom": 2.633}}, "Si": {"O": {"number": 4.0, "median_distance_angstrom": 1.626}}, "Sr": {"O": {"number": 7.174, "median_distance_angstrom": 2.633}}}, "spectrum": {"note": "Near and below the gap it includes the defect states that so fast a quench leaves.", "photon_energy_ev": [4.9, 5.4, 5.9, 6.4, 6.9, 7.4, 7.9, 8.4, 8.9], "epsilon_2": [0.0, 0.003, 0.023, 0.073, 0.171, 0.333, 0.544, 0.781, 1.032]}, "notes_on_the_results": {"remarks": ["HSE06's highest filled and lowest empty levels at Γ, which may be a defect's, lie 5.57, 5.17, 5.71, 5.29 eV apart in the cells. It puts the six levels on each side of the gap 1.14 eV further apart, on average, than r²SCAN does.", "Tauc's line is fitted to the cells' mean r²SCAN spectrum of independent electrons, raised by that much, where α is 30,000 to 200,000 cm⁻¹. α first reaches 10,000 cm⁻¹ at 6.30 eV and 100,000 cm⁻¹ at 7.80 eV.", "The cells' own indices are 1.622, 1.604, 1.605, 1.602, and those cells' mean density is 2.992 g/cm³."]}, "run_times": ["melt and quench on the learned potential PET-MAD-S 1.6 (with VASP's single points, to correct its pressure), 6 runs (96 to 103 atoms): 2,880 to 6,431 s each on 4 vCPUs (AMD EPYC, Intel Xeon).", "r²SCAN+rVV10 relaxation in VASP, 6 runs (96 to 103 atoms): 230 to 527 s each on 16 vCPUs (AMD EPYC).", "r²SCAN response to a field in VASP, 4 runs (98 to 103 atoms): 443 to 1,109 s each on 16 vCPUs (AMD EPYC, Intel Xeon).", "r²SCAN+rVV10 force constants in VASP, 4 runs (98 to 103 atoms): 545 to 684 s each on 16 vCPUs (AMD EPYC).", "r²SCAN+rVV10 elastic constants in VASP, 6 runs (96 to 103 atoms): 619 to 1,090 s each on 16 vCPUs (AMD EPYC, Intel Xeon).", "HSE06 levels in VASP, 4 runs (98 to 103 atoms): 93 to 175 s each on 16 vCPUs (AMD EPYC, Intel Xeon).", "r²SCAN optical spectrum in VASP, 4 runs (98 to 103 atoms): 548 to 758 s each on 16 vCPUs (AMD EPYC)."]}